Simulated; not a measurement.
{"formula": "Cu3Sb(PO4)4", "space_group": "Pm", "property": "orbital make-up of the electronic states", "method": {"name": "r²SCAN, with Löwdin's projections of the states", "program": "our DFT code", "known_error": "In our tests on 61 crystals, our DFT code and VASP agreed within 0.05 eV on a centre and 1 point on a share nine times in ten, but another choice of orbitals often changes a share by 10 to 60% of itself, and typically moves a centre by 0.1 eV, or by 0.3 for an early metal's d and 0.7 for a metal's p."}, "notes": ["Our DFT code projects the states on free atoms' orbitals, made orthogonal by Löwdin's method, and our own script averages over energy, so counts and shares are approximate.", "A shell's centre is the mean energy of the middle 80% of its filled states, over all its element's atoms, and its marks are the means around their 10% and 90% points. Its count includes its share of the bonds, so a formally empty shell has one too.", "Energies are from the valence-band top, and states are counted down to −12 eV, or −17 for Sb 5s. A shell may have gaps between its marks, so its centre is a mean and needn't be a level. Weight in a distant band can pull a mark far out, and the centre too.", "The shares of the highest filled and the lowest empty state are means over any states that are degenerate with them. Those within 0.3 eV can differ, since a flatter band nearby can outweigh that state.", "The rest of the states lies in shells that aren't named, such as most elements' outer s, or in no orbital, as between the atoms. Most metals' empty p shells aren't projected on, so their neighbours' counts and shares take in part of that weight.", "These states are calculated without spin–orbit coupling, which would split Sb 5p.", "The remaining notes are on the crystal's structure and ground state.", "r²SCAN can choose the wrong magnetic order, or give one to a crystal that really has none."], "caution": "Some of these results are doubtful; see the notes after them.", "values": {"filled_shells": {"Cu 3d": {"electrons_per_atom": 9.1, "centre_eV": -2.69, "lower_mark_eV": -5.3, "upper_mark_eV": -1.0}, "Sb 5s": {"electrons_per_atom": 0.7, "centre_eV": -11.38, "lower_mark_eV": -12.5, "upper_mark_eV": -6.5}, "Sb 5p": {"electrons_per_atom": 1.1, "centre_eV": -7.93, "lower_mark_eV": -10.1, "upper_mark_eV": -4.6}, "P 3p": {"electrons_per_atom": 1.1, "centre_eV": -6.21, "lower_mark_eV": -8.3, "upper_mark_eV": -2.9}, "O 2p": {"electrons_per_atom": 5.0, "centre_eV": -4.16, "lower_mark_eV": -7.9, "upper_mark_eV": -1.3}}, "shares_within_0.3_eV_of_the_valence_band_top_percent": {"Cu 3d": 56, "O 2p": 39, "P 3p": 1, "the rest": 4}, "shares_within_0.3_eV_of_the_conduction_band_bottom_percent": {"O 2p": 49, "Cu 3d": 47, "P 3p": 1, "the rest": 3}, "shares_of_the_highest_filled_state_percent": {"Cu 3d": 54, "O 2p": 41, "P 3p": 1, "the rest": 4}, "shares_of_the_lowest_empty_state_percent": {"Cu 3d": 49, "O 2p": 46, "P 3p": 1, "the rest": 4}}, "structure": {"cell": {"a": 4.796, "b": 5.853, "c": 9.66, "beta": 91.62}, "sites": [["Cu", "1a", 0, 0, 0], ["Cu", "1a", 0.3223, 0, 0.518], ["Cu", "1b", 0.5251, 0.5, 0.9532], ["Sb", "1b", 0.8661, 0.5, 0.4404], ["P", "1a", 0.5413, 0, 0.822], ["P", "1a", 0.8269, 0, 0.3087], ["P", "1b", 0.0574, 0.5, 0.1279], ["P", "1b", 0.3059, 0.5, 0.6389], ["O", "1a", 0.1341, 0, 0.3453], ["O", "1a", 0.2289, 0, 0.8425], ["O", "1a", 0.5814, 0, 0.6646], ["O", "1a", 0.7576, 0, 0.1576], ["O", "1b", 0.1279, 0.5, 0.2923], ["O", "1b", 0.2814, 0.5, 0.7908], ["O", "1b", 0.6129, 0.5, 0.5963], ["O", "1b", 0.7414, 0.5, 0.1198], ["O", "2c", 0.1991, 0.2909, 0.066], ["O", "2c", 0.1379, 0.3029, 0.5615], ["O", "2c", 0.702, 0.2035, 0.8915], ["O", "2c", 0.6792, 0.2114, 0.3831]], "relaxed_in": "r²SCAN", "starting_structure": "a calculated one from the Materials Project"}, "ground_state": {"method": "r²SCAN", "program": "our DFT code", "energy_above_hull_meV_per_atom": 81, "magnetic_order": "antiferromagnetic"}, "notes_on_the_results": {"notes": ["What a shell has below the lowest energy that is counted, as in the 2s bands of N, O and F, is left out, so its count can be short. That limit may run through a band here, so the marks and centres of Sb 5p may depend on it.", "The remaining notes are on the crystal's structure and ground state.", "In its magnetic order, a distortion strains the crystal by up to 0.4% and shifts atoms by up to 0.06 Å, which is averaged out in the structure that is given.", "The ground state's band edges weren't searched for again with spin–orbit coupling, so its gap with that may be too wide.", "Without a U, the gap in r²SCAN of a compound with moments on an open d shell can be several times too narrow."]}, "run_times": {"this_property": ["Our DFT code, r²SCAN single point with density of states (48 atoms, 54 k-points, 432-point k-mesh for the density of states, spin-polarised): 18 min on 16 vCPUs (AMD EPYC)."]}}